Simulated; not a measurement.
{"series": "Responses to fields and strains: HfO2 with 2n Al on cation sites and n anion vacancies, in a cell of 32 formula units, as a (111) film at 0% strain", "what_changes": "the number n", "about": "These values are gathered from the members' own records, and the series may have further members that aren't given here. A pair of members is compared in the methods that have both. The methods disagree on it if two put it in opposite orders, each by more than any stated margin, and it's otherwise too close to tell if one is within that margin. Signs are counted likewise. A percentage is null where the mean size is within the margin. Agreement between methods doesn't show that they're right.", "quantities": [{"quantity": "the polar phase's static permittivity normal to the film", "methods_and_checks": ["DFT, for one domain at 0 K, from structures that the learned potential PET-MAD proposed. Each functional has its own relaxations. Against measurements, the static permittivity of stress-free cells in r²SCAN+rVV10 had errors of −31 to +145% (8 values) in HfO2 and its alloys and −11 to +27% (6 values) in ZrO2 and its alloys."], "members": [{"member": "n = 0 (Hf32O64)", "r²SCAN+rVV10": 21.0, "r²SCAN": 21.7, "PBEsol": 22.3, "LDA": 21.2}, {"member": "n = 1 (Hf30Al2O63)", "r²SCAN+rVV10": 24.5, "r²SCAN": 24.2, "PBEsol": 26.0, "LDA": 24.5}, {"member": "n = 2 (Hf28Al4O62)", "note": "Its own record lists a doubt. Of two searches for the stress-free polar phase, before any neutral vacancy was added, the less distorted cell was kept, which lay 17% of the way to another phase or variant. The other, at 26%, was 27 meV per formula unit lower in r²SCAN+rVV10.", "r²SCAN+rVV10": 25.9, "r²SCAN": 26.2, "PBEsol": 27.4, "LDA": 23.8}], "agreement": {"margin": 0.2, "all methods": {"on_each_member's_sign": {"agree": 3, "disagree": 0}, "on_each_pair's_order": {"agree": 2, "disagree": 1}}, "r²SCAN against r²SCAN+rVV10": {"on_each_member's_sign": {"agree": 3, "disagree": 0}, "on_each_pair's_order": {"agree": 3, "disagree": 0}, "mean_difference": 0.233, "mean_absolute_difference_as_percent_of_the_mean_size": 1.8, "mean_absolute_difference_in_changes_between_members_as_percent_of_their_mean_size": 20.4}, "PBEsol against r²SCAN+rVV10": {"on_each_member's_sign": {"agree": 3, "disagree": 0}, "on_each_pair's_order": {"agree": 3, "disagree": 0}, "mean_difference": 1.43, "mean_absolute_difference_as_percent_of_the_mean_size": 6.0, "mean_absolute_difference_in_changes_between_members_as_percent_of_their_mean_size": 4.1}, "LDA against r²SCAN+rVV10": {"on_each_member's_sign": {"agree": 3, "disagree": 0}, "on_each_pair's_order": {"agree": 2, "disagree": 1}, "mean_difference": -0.633, "mean_absolute_difference_as_percent_of_the_mean_size": 3.2, "mean_absolute_difference_in_changes_between_members_as_percent_of_their_mean_size": 46.9}}}, {"quantity": "the polar phase's e33, in C/m²", "methods_and_checks": ["DFT, for one domain at 0 K, from structures that the learned potential PET-MAD proposed. Each functional has its own relaxations. Signs are for an axis along the polarisation, as counted from the fluorite structure. This quantity wasn't checked against measurements in HfO2 or ZrO2."], "members": [{"member": "n = 0 (Hf32O64)", "r²SCAN+rVV10": -1.4, "r²SCAN": -1.28, "PBEsol": -1.34, "LDA": -1.47}, {"member": "n = 1 (Hf30Al2O63)", "r²SCAN+rVV10": -1.55, "r²SCAN": -1.28, "PBEsol": -1.52, "LDA": -1.36}, {"member": "n = 2 (Hf28Al4O62)", "note": "Its own record lists a doubt. Of two searches for the stress-free polar phase, before any neutral vacancy was added, the less distorted cell was kept, which lay 17% of the way to another phase or variant. The other, at 26%, was 27 meV per formula unit lower in r²SCAN+rVV10.", "r²SCAN": -2.56, "PBEsol": -2.37, "LDA": -2.09}]}, {"quantity": "the polar phase's d33 with its plane clamped, in pm/V", "methods_and_checks": ["DFT, for one domain at 0 K, from structures that the learned potential PET-MAD proposed. Each functional has its own relaxations. Signs are for an axis along the polarisation, as counted from the fluorite structure. This quantity wasn't checked against measurements in HfO2 or ZrO2."], "members": [{"member": "n = 0 (Hf32O64)", "r²SCAN+rVV10": -1.78, "r²SCAN": -1.98, "PBEsol": -1.74, "LDA": -1.45}, {"member": "n = 1 (Hf30Al2O63)", "r²SCAN+rVV10": -3.75, "r²SCAN": -3.06, "PBEsol": -3.8, "LDA": -2.16}, {"member": "n = 2 (Hf28Al4O62)", "note": "Its own record lists a doubt. Of two searches for the stress-free polar phase, before any neutral vacancy was added, the less distorted cell was kept, which lay 17% of the way to another phase or variant. The other, at 26%, was 27 meV per formula unit lower in r²SCAN+rVV10.", "r²SCAN": -2.74, "PBEsol": -5.66, "LDA": -2.23}]}, {"quantity": "the tetragonal phase's static permittivity normal to the film, with its fourfold axis at about 55° to the film's normal", "methods_and_checks": ["DFT, for one domain at 0 K, from structures that the learned potential PET-MAD proposed. Each functional has its own relaxations. Against measurements, the static permittivity of stress-free cells in r²SCAN+rVV10 had errors of −31 to +145% (8 values) in HfO2 and its alloys and −11 to +27% (6 values) in ZrO2 and its alloys."], "members": [{"member": "n = 0 (Hf32O64)", "r²SCAN+rVV10": 99.1, "r²SCAN": 168.5, "PBEsol": 103.1, "LDA": 62.5}, {"member": "n = 1 (Hf30Al2O63)", "note": "In every method the tetragonal cell has distorted with the cell's own period, and only 42 to 50% of the Hf and Zr that could have eight bonds keep them. That can halve its permittivity.", "r²SCAN+rVV10": 29.3, "r²SCAN": 30.0, "PBEsol": 31.4, "LDA": 30.0}, {"member": "n = 2 (Hf28Al4O62)", "note": "In every method the tetragonal cell has distorted with the cell's own period, and only 29 to 33% of the Hf and Zr that could have eight bonds keep them. That can halve its permittivity.", "r²SCAN+rVV10": 23.2, "r²SCAN": 24.0, "PBEsol": 24.6, "LDA": 23.4}], "agreement": {"margin": 0.6, "all methods": {"on_each_member's_sign": {"agree": 3, "disagree": 0}, "on_each_pair's_order": {"agree": 3, "disagree": 0}}, "r²SCAN against r²SCAN+rVV10": {"on_each_member's_sign": {"agree": 3, "disagree": 0}, "on_each_pair's_order": {"agree": 3, "disagree": 0}, "mean_difference": 23.6, "mean_absolute_difference_as_percent_of_the_mean_size": 46.8, "mean_absolute_difference_in_changes_between_members_as_percent_of_their_mean_size": 90.5}, "PBEsol against r²SCAN+rVV10": {"on_each_member's_sign": {"agree": 3, "disagree": 0}, "on_each_pair's_order": {"agree": 3, "disagree": 0}, "mean_difference": 2.5, "mean_absolute_difference_as_percent_of_the_mean_size": 4.9, "mean_absolute_difference_in_changes_between_members_as_percent_of_their_mean_size": 3.4}, "LDA against r²SCAN+rVV10": {"on_each_member's_sign": {"agree": 3, "disagree": 0}, "on_each_pair's_order": {"agree": 3, "disagree": 0}, "mean_difference": -11.9, "mean_absolute_difference_as_percent_of_the_mean_size": 24.7, "mean_absolute_difference_in_changes_between_members_as_percent_of_their_mean_size": 49.1}}}, {"quantity": "the monoclinic phase's static permittivity normal to the film, with its long axis (when stress-free) at about 55° to the film's normal, its twofold axis at about 55° to the film's normal and the normal within its acute angle", "methods_and_checks": ["DFT, for one domain at 0 K, from structures that the learned potential PET-MAD proposed. Each functional has its own relaxations. Against measurements, the static permittivity of stress-free cells in r²SCAN+rVV10 had errors of −31 to +145% (8 values) in HfO2 and its alloys and −11 to +27% (6 values) in ZrO2 and its alloys."], "members": [{"member": "n = 0 (Hf32O64)", "note": "In r²SCAN+rVV10, r²SCAN and LDA the monoclinic cell lies 25 to 27% of the way from the pure phase to the tetragonal phase, so its permittivity can be far from an undistorted one's.", "r²SCAN+rVV10": 20.1, "r²SCAN": 20.7, "PBEsol": 20.8, "LDA": 19.6}, {"member": "n = 1 (Hf30Al2O63)", "note": "In every method the monoclinic cell lies 25 to 41% of the way from the pure phase to the polar phase or the tetragonal phase, so its permittivity can be far from an undistorted one's.", "r²SCAN+rVV10": 21.1, "r²SCAN": 21.1, "PBEsol": 21.9, "LDA": 30.2}, {"member": "n = 2 (Hf28Al4O62)", "r²SCAN+rVV10": 17.6, "r²SCAN": 18.0, "PBEsol": 18.7, "LDA": 17.7}], "agreement": {"margin": 0.2, "all methods": {"on_each_member's_sign": {"agree": 3, "disagree": 0}, "on_each_pair's_order": {"agree": 3, "disagree": 0}}, "r²SCAN against r²SCAN+rVV10": {"on_each_member's_sign": {"agree": 3, "disagree": 0}, "on_each_pair's_order": {"agree": 3, "disagree": 0}, "mean_difference": 0.333, "mean_absolute_difference_as_percent_of_the_mean_size": 1.7, "mean_absolute_difference_in_changes_between_members_as_percent_of_their_mean_size": 17.1}, "PBEsol against r²SCAN+rVV10": {"on_each_member's_sign": {"agree": 3, "disagree": 0}, "on_each_pair's_order": {"agree": 3, "disagree": 0}, "mean_difference": 0.867, "mean_absolute_difference_as_percent_of_the_mean_size": 4.4, "mean_absolute_difference_in_changes_between_members_as_percent_of_their_mean_size": 11.4}, "LDA against r²SCAN+rVV10": {"on_each_member's_sign": {"agree": 3, "disagree": 0}, "on_each_pair's_order": {"agree": 3, "disagree": 0}, "mean_difference": 2.9, "mean_absolute_difference_as_percent_of_the_mean_size": 16.5, "mean_absolute_difference_in_changes_between_members_as_percent_of_their_mean_size": 274.3}}}]}